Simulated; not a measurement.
{"formula": "LuSF", "space_group": "R-3m", "property": "Seebeck coefficient against doping and temperature", "of": {"carriers": "holes"}, "method": {"name": "Boltzmann equation at a constant relaxation time, on r²SCAN's bands with spin–orbit coupling", "program": "The DFT code and BoltzTraP2 26.3.1", "known_error": "In our only tests with gaps over 1 eV in r²SCAN, on three oxides and TiCoSb, whose gaps reach 2.2 eV, it fell short of all 14 measured coefficients, typically by a third. Our checks add no k-points between the lines that a note describes, so a value can occasionally be off by several times what they show, above all where many bands cross near an edge, as in a supercell."}, "notes": ["Each mass is that of one parabolic band with as many holes and the same conductivity or Seebeck coefficient.", "The values without an axis are for grains of all orientations side by side.", "While one sign of carrier conducts, the coefficient depends on how the relaxation time changes with energy, and not on its length. The second set of values has scattering in proportion to the density of states, which in doped crystals missed measurements by more, nearly always falling short, and sometimes had the wrong sign.", "Doping only moves the Fermi level in the static crystal's bands, which is crude at 10²¹ per cm³. Phonon drag and polarons are left out, and whether the crystal can be so doped or so heated isn't calculated.", "The remaining notes are on the crystal's structure and ground state.", "A real form can lie above another if it is made at high pressure or temperature. DFT can also misrank two forms, as r²SCAN puts rutile above anatase, and hcp Co above bcc.", "The gap in r²SCAN is typically 20 to 30% too narrow, by our tests."], "caution": "The crystal's structure or ground state is in some doubt; see the notes after the results.", "structure": {"cell": {"a": 3.913, "c": 24.841}, "sites": [["Lu", "3a", 0, 0, 0], ["Lu", "3b", 0, 0, 0.5], ["S", "6c", 0, 0, 0.1088], ["F", "6c", 0, 0, 0.3189]], "relaxed_in": "r²SCAN", "starting_structure": "a measured one from the Crystallography Open Database"}, "values": {"net_doping_per_cm3": [1e+18, 1e+19, 1e+20, 1e+21], "seebeck_coefficient_microvolt_per_K": {"300 K": [469, 278, 136, 47], "600 K": [607, 410, 230, 84], "900 K": [675, 478, 286, 117]}, "seebeck_coefficient_with_scattering_by_density_of_states_microvolt_per_K": {"300 K": [389, 198, 56, 36], "600 K": [506, 311, 141, 57], "900 K": [584, 387, 204, 74]}, "seebeck_coefficient_by_axis_microvolt_per_K": {"a": {"300 K": [470, 279, 140, 49], "600 K": [612, 416, 236, 85], "900 K": [679, 481, 289, 115]}, "c": {"300 K": [463, 270, 111, 4], "600 K": [563, 366, 180, 53], "900 K": [635, 438, 249, 155]}}, "conductivity_over_relaxation_time_1e18_per_ohm_m_s": {"300 K": [0.036, 0.35, 3.0, 26], "600 K": [0.03, 0.3, 2.9, 26], "900 K": [0.028, 0.28, 2.7, 24]}, "conductivity_over_relaxation_time_by_axis_1e18_per_ohm_m_s": {"a": {"300 K": [0.047, 0.46, 4.0, 38], "600 K": [0.04, 0.4, 3.9, 37], "900 K": [0.038, 0.38, 3.7, 35]}, "c": {"300 K": [0.014, 0.14, 1.1, 3.7], "600 K": [0.0096, 0.095, 0.83, 3.6], "900 K": [0.0071, 0.07, 0.65, 4.1]}}, "fermi_level_below_the_valence_band_top_eV": {"300 K": [-0.07, -0.01, 0.08, 0.27], "600 K": [-0.22, -0.1, 0.04, 0.26], "900 K": [-0.39, -0.21, -0.02, 0.24]}, "conductivity_mass_in_electron_masses": {"300 K": [0.78, 0.8, 0.93, 1.1], "600 K": [0.94, 0.94, 0.98, 1.1], "900 K": [1.0, 1.0, 1.0, 1.2]}, "seebeck_mass_in_electron_masses": {"300 K": [0.82, 0.85, 1.1, 1.6], "600 K": [1.2, 1.2, 1.3, 1.5], "900 K": [1.4, 1.4, 1.4, 1.5]}, "highest_power_factor_over_relaxation_time_1e10_W_per_m_K2_s": {"300 K": 7.5, "600 K": 21, "900 K": 35}, "doping_at_that_power_factor_per_cm3": {"300 K": 4e+20, "600 K": 5e+20, "900 K": 6e+20}, "seebeck_coefficient_at_that_power_factor_microvolt_per_K": {"300 K": 84, "600 K": 130, "900 K": 148}, "with_a_coefficient_of_at_least_100_microvolt_per_K": {"highest_power_factor_over_relaxation_time_1e10_W_per_m_K2_s": {"300 K": 7.2}, "doping_at_that_power_factor_per_cm3": {"300 K": 3e+20}, "seebeck_coefficient_at_that_power_factor_microvolt_per_K": {"300 K": 101}}, "gap_of_these_bands_eV": 2.67}, "ground_state": {"method": "r²SCAN", "program": "dft", "energy_above_hull_meV_per_atom": 22, "magnetic_order": "none"}, "notes_on_the_results": {"notes": ["The bands have a gap of 2.67 eV, against a gap of 2.72 eV without spin–orbit coupling.", "Within 0.3 eV of their top, the valence bands have maxima at Γ (one valley) and at Γ (one valley, 0.10 eV lower).", "The sums count the calculated bands' states within 1.2 eV of the band edges, with BoltzTraP2's limit on the Fermi function's argument (fd._FD_XMAX) set to 60. For the second set, our script finds the mean squared velocity at each energy in bins of 0.005 meV, on up to eight randomly shifted k-meshes.", "BoltzTraP2 interpolated the bands from 490 k-points that symmetry leaves distinct, and misses further points near the edges by about 1 meV. The crystal's lattice planes lie up to 8.3 Å apart, so each k-point near a band edge was put on a line of 12 across the zone, at right angles to those planes. As a check, the sums were repeated with lines of half as many, and with a Fourier series that is smoother from one line to the next, each time with other random shifts. That changes the given tables of Seebeck coefficients and conductivities by 2% or less, with a coefficient's size taken as at least 86 μV/K and at most 500.", "The highest power factor is sought among the dopings of 10¹⁷ to 10²¹ per cm³ that give the coefficient the carriers' own sign, and leave the Fermi level within 0.5 eV of the gap. At 300 K its coefficient is under 100 μV/K in size, so the carriers' own conduction of heat would leave a poor thermoelectric.", "The remaining notes are on the crystal's structure and ground state.", "The crystal lies 22 meV per atom above another structure of this formula, one from our own calculations in space group Pnma."]}, "run_times": {"this_property": ["r²SCAN+SOC single point with band energies, 2 runs (6 atoms, 100 k-points): 9 s (bands at 49 k-points) and 16 s (bands at 119 k-points) on 16 vCPUs (Intel Xeon).", "r²SCAN+SOC single point with band energies (6 atoms, 100 k-points, bands at 33 k-points): 24 s on 4 vCPUs (Intel Xeon).", "r²SCAN+SOC single point with band energies, 2 runs (6 atoms, 100 k-points): 46 s (bands at 168 k-points) and 64 s (bands at 167 k-points) on 4 vCPUs (Intel Xeon).", "BoltzTraP2, band interpolation and Boltzmann transport, 3 runs (6 atoms, 4 bands): from 9 s to 14 s (both of those: 490 irreducible k-points) on 4 vCPUs (AMD EPYC), summing to 34 s.", "BoltzTraP2, band interpolation and search for valleys (6 atoms, 4 bands, 161 irreducible k-points): 3 s on 4 vCPUs (AMD EPYC).", "Together these used 18 vCPU-minutes."]}}